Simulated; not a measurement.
{"formula": "SrCuAu11", "space_group": "C2/m", "property": "Mössbauer parameters", "of": {"nucleus": "197Au"}, "method": {"name": "r²SCAN", "program": "dft", "known_error": "Those of linear gold(I) were 11 to 38% too small, and those of square-planar gold(III) up to 1.9 mm/s off, most of all where the measured one is near zero."}, "notes": ["Spin–orbit coupling is left out, which can move the gradients at and beside Au. In our tests it moved some heavy elements' by next to nothing, and Bi's in Bi₂Se₃ by over half.", "Where the asymmetry is near 1, the signs and Vzz's axis say little."], "structure": {"cell": {"a": 5.583, "b": 13.335, "c": 7.089, "beta": 111.87}, "sites": [["Sr", "2a", 0, 0, 0], ["Cu", "2d", 0, 0.5, 0.5], ["Au", "2c", 0, 0, 0.5], ["Au", "4e", 0.25, 0.25, 0], ["Au", "8j", 0.099, 0.3936, 0.2217], ["Au", "8j", 0.1887, 0.1698, 0.3553]], "relaxed_in": "r²SCAN", "starting_structure": "a calculated one from the Alexandria database"}, "values": {"sites": {"Au1": {"isomer_shift_mm_per_s": null, "quadrupole_splitting_mm_per_s": 2.14, "Vzz_1e21_V_per_m2": 18.7, "asymmetry": 0.69, "Vzz_axis": "at 73° to its shortest bond (to Au)"}, "Au2": {"isomer_shift_mm_per_s": null, "quadrupole_splitting_mm_per_s": -2.19, "Vzz_1e21_V_per_m2": -18.3, "asymmetry": 0.9, "Vzz_axis": "at 41° to its shortest bond (to Au)"}, "Au3": {"isomer_shift_mm_per_s": null, "quadrupole_splitting_mm_per_s": -2.25, "Vzz_1e21_V_per_m2": -21.0, "asymmetry": 0.28, "Vzz_axis": "at 35° to its shortest bond (to Cu)"}, "Au4": {"isomer_shift_mm_per_s": null, "quadrupole_splitting_mm_per_s": -1.45, "Vzz_1e21_V_per_m2": -12.2, "asymmetry": 0.87, "Vzz_axis": "at 48° to its shortest bond (to Cu)"}}}, "ground_state": {"method": "r²SCAN", "program": "dft", "energy_above_hull_meV_per_atom": 10, "magnetic_order": "none"}, "notes_on_the_results": {"notes": ["The parameters are for atoms at rest. Velocities are for the γ ray of 77.3 keV. The splitting has the sign of eQVzz, for the ground level's tabulated quadrupole moment Q of +547 mb (Stone, IAEA, INDC(NDS)-0833, 2021). A site's number counts its element's sites in the structure's order.", "At Au1 the isomer shift comes out as +0.71 mm/s.", "At Au2 the isomer shift comes out as +0.35 mm/s.", "At Au3 the isomer shift comes out as +0.94 mm/s.", "At Au4 the isomer shift comes out as +0.59 mm/s.", "By Löwdin's projections in the DFT code, Au1's d orbitals hold 9.72 electrons, and dxy + dx²−y² − (dxz + dyz)/2 − dz² is −0.02, with z along the axis of Vzz; Au2's d orbitals hold 9.73 electrons, and dxy + dx²−y² − (dxz + dyz)/2 − dz² is +0.03, with z along the axis of Vzz; Au3's d orbitals hold 9.75 electrons, and dxy + dx²−y² − (dxz + dyz)/2 − dz² is +0.03, with z along the axis of Vzz. These counts move charge from anions to cations, so they compare only between sites with like neighbours, and to about 0.03 electron. A positive imbalance makes Vzz more positive, but uneven p orbitals, which aren't counted, often outweigh it.", "The isomer shift is against a source in Pt, from the density at the nucleus by a straight line that is fitted to the measured shifts of 12 sites. It misses those by nearly a fifth of their range, so the shift isn't given as a value."]}, "run_times": {"this_property": ["r²SCAN single point with electric field gradients (13 atoms, 864 k-points): 51 s on 16 vCPUs (Intel Xeon).", "r²SCAN single point with electric field gradients on a coarser k-mesh as a check (13 atoms, 420 k-points): 2.0 min on 4 vCPUs (Intel Xeon).", "r²SCAN single point (13 atoms, 420 k-points): 44 s on 16 vCPUs (AMD EPYC).", "Together these used 33 vCPU-minutes."]}}